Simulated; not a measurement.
{"formula": "InAsO4·H2O", "space_group": "P-1", "property": "band gap", "method": {"name": "HSE06, without phonons or spin–orbit coupling, but for the values that name the coupling", "program": "dft"}, "notes": ["Coordinates of k are in the reciprocal axes of the conventional cell."], "structure": {"cell": {"a": 5.522, "b": 5.707, "c": 6.715, "alpha": 98.67, "beta": 94.57, "gamma": 107.32}, "sites": [["In", "2i", 0.1328, 0.2271, 0.219], ["H", "2i", 0.3927, 0.8622, 0.2608], ["H", "2i", 0.428, 0.8834, 0.7905], ["As", "2i", 0.2367, 0.3795, 0.7432], ["O", "2i", 0.0557, 0.262, 0.5194], ["O", "2i", 0.1453, 0.1522, 0.889], ["O", "2i", 0.1831, 0.6417, 0.8548], ["O", "2i", 0.4177, 0.0416, 0.2703], ["O", "2i", 0.4459, 0.5661, 0.2607]], "relaxed_in": "r²SCAN", "starting_structure": "a measured one from the Crystallography Open Database"}, "values": {"band_gap_eV": 4.36, "gap_type": "indirect", "valence_top_at": "zone-boundary point k = (0.5, 0, −0.5)", "conduction_bottom_at": "Γ", "least_direct_gap_eV": 4.45, "least_direct_gap_at": "Γ", "band_gap_with_spin_orbit_eV": 4.36}, "ground_state": {"method": "r²SCAN", "program": "dft", "energy_above_hull_meV_per_atom": 0, "band_gap_eV": 3.17, "magnetic_order": "none"}, "notes_on_the_results": {"notes": ["Spin–orbit coupling doesn't change the gap in r²SCAN on this structure, and so is taken not to change HSE06's."], "on_the_method": {"known_error": "In our tests on crystals other than halides to which it gave 4 to 6 eV, HSE06 missed 14 measured band gaps by 0.4 eV on average, nearly always too narrow, and 28 edges of absorption by as much, either way."}}, "run_times": {"this_property": ["HSE06 single point with band energies (18 atoms, 30 k-points, bands at 6 k-points): 18 s on 16 vCPUs (AMD EPYC).", "r²SCAN+SOC single point with band energies (18 atoms, 48 k-points, with a search for the band edges over many further k-points): 17 s on 16 vCPUs (AMD EPYC).", "Together these used 9.3 vCPU-minutes.", "Of these, the runs added for a study of the band edges with spin–orbit coupling (methods run: r²SCAN+SOC) used 4.5 vCPU-minutes.", "A calculation may also rest on runs that weren't added for it."]}}